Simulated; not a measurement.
{"formula": "C4H8Cl2CuN2O4", "space_group": "C2/c", "property": "electric field gradients and quadrupole couplings", "method": {"name": "r²SCAN+rVV10", "program": "dft", "known_error": "In our tests on 74 crystals, none a known magnet or with a U, 83 quadrupole couplings lay typically 10% from the measured ones, but small ones can be far off, and in four salts with nearly degenerate d orbitals Fe's Mössbauer splittings were mostly 1.6 to 3 times too large."}, "notes": ["The gradients are for atoms at rest. Vzz is the tensor's principal value of largest size. A coupling is the size of eQVzz/h, for the isotope's tabulated quadrupole moment Q (Stone, IAEA, INDC(NDS)-0833, 2021). A site's number counts its element's sites in the structure's order.", "The gradients are those of the magnetic state, whose order, uneven filling of the orbitals or slight distortion can give a site a gradient or an asymmetry that the structure's symmetry forbids. Where it makes a site's atoms differ, the largest is given. An NQR line leaves out the hyperfine field of that order, which would split it.", "Our tests had no ²H, and no ¹⁴N in a molecule. Where water or a CH₃, NH₃ or NH₄ group turns, a measured coupling is an average, and can be far smaller.", "The remaining notes are on the crystal's structure and ground state.", "Without a U, the gap in r²SCAN+rVV10 of a compound with moments on an open d shell can be several times too narrow.", "r²SCAN+rVV10 can choose the wrong magnetic order, or give one to a crystal that really has none."], "structure": {"cell": {"a": 16.92, "b": 5.515, "c": 10.303, "beta": 115.44}, "sites": [["N", "8f", 0.0873, 0.0371, 0.5411], ["H", "8f", 0.0527, 0.3419, 0.409], ["H", "8f", 0.1092, 0.275, 0.1656], ["H", "8f", 0.2053, 0.3689, 0.6022], ["H", "8f", 0.2304, 0.0328, 0.766], ["Cu", "4c", 0.25, 0.25, 0], ["C", "8f", 0.0277, 0.191, 0.448], ["C", "8f", 0.0597, 0.1539, 0.0928], ["O", "8f", 0.1708, 0.0718, 0.5813], ["O", "8f", 0.2282, 0.4656, 0.1316], ["Cl", "8f", 0.1193, 0.3549, 0.823]], "relaxed_in": "r²SCAN+rVV10", "starting_structure": "a measured one from the Crystallography Open Database"}, "values": {"sites": {"N": {"Vzz_1e21_V_per_m2": 4.2, "asymmetry": 0.22, "isotope": "14N", "quadrupole_coupling_size_MHz": 2.07, "highest_NQR_line_MHz": 1.67}, "H1": {"Vzz_1e21_V_per_m2": 2.53, "asymmetry": 0.09, "isotope": "2H", "quadrupole_coupling_size_MHz": 0.175, "highest_NQR_line_MHz": 0.135}, "H2": {"Vzz_1e21_V_per_m2": 2.67, "asymmetry": 0.09, "isotope": "2H", "quadrupole_coupling_size_MHz": 0.185, "highest_NQR_line_MHz": 0.143}, "H3": {"Vzz_1e21_V_per_m2": 3.17, "asymmetry": 0.14, "isotope": "2H", "quadrupole_coupling_size_MHz": 0.219, "highest_NQR_line_MHz": 0.172}, "H4": {"Vzz_1e21_V_per_m2": 3.23, "asymmetry": 0.13, "isotope": "2H", "quadrupole_coupling_size_MHz": 0.223, "highest_NQR_line_MHz": 0.174}, "Cu": {"Vzz_1e21_V_per_m2": -13.2, "asymmetry": 0.21, "Vzz_axis": "at 87° to its shortest bond (to O)", "isotope": "63Cu", "quadrupole_coupling_size_MHz": 70.2, "highest_NQR_line_MHz": 35.4}, "C1": {"Vzz_1e21_V_per_m2": -3.14, "asymmetry": 0.25}, "C2": {"Vzz_1e21_V_per_m2": -3.17, "asymmetry": 0.28}, "O1": {"Vzz_1e21_V_per_m2": 25.3, "asymmetry": 0.39, "isotope": "17O", "quadrupole_coupling_size_MHz": 15.7, "highest_NQR_line_MHz": 4.57}, "O2": {"Vzz_1e21_V_per_m2": -14.0, "asymmetry": 0.52, "isotope": "17O", "quadrupole_coupling_size_MHz": 8.69, "highest_NQR_line_MHz": 2.49}, "Cl": {"Vzz_1e21_V_per_m2": 12.1, "asymmetry": 0.1, "isotope": "35Cl", "quadrupole_coupling_size_MHz": 24.0, "highest_NQR_line_MHz": 12.0}}}, "ground_state": {"method": "r²SCAN+rVV10", "program": "dft", "energy_above_hull_meV_per_atom": 338, "magnetic_order": "antiferromagnetic"}, "notes_on_the_results": {"notes": ["By Löwdin's projections, Cu's d orbitals hold 9.32 electrons, and dxy + dx²−y² − (dxz + dyz)/2 − dz² is −0.58, with z along the axis of Vzz. These counts move charge from anions to cations, so they compare only between sites with like neighbours, and to about 0.03 electron. A positive imbalance makes Vzz more positive, but uneven p orbitals, which aren't counted, often outweigh it."]}, "run_times": {"this_property": ["r²SCAN+rVV10 single point with electric field gradients (84 atoms, 60 k-points, spin-polarised): 2.6 min on 16 vCPUs (Intel Xeon).", "r²SCAN+rVV10 single point (84 atoms, 60 k-points, spin-polarised): 4.4 min on 16 vCPUs (Intel Xeon).", "Together these used 1.9 vCPU-hours."]}}